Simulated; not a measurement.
{"formula": "Sr2CaMoO6", "space_group": "P2_1/c", "property": "point defect", "of": {"defect": "Li on Sr's site"}, "method": {"name": "HSE06 supercell at one k-point, with the atoms held where r²SCAN left them after a search in PBEsol, and corrected for its size", "program": "VASP 6.6.1, with our DFT code for the band gap and the permittivities, and pydefect 0.10.1 for the correction", "known_error": "Only two deep acceptors' levels were checked, which were 0.06 and 0.13 eV deeper than measured; it binds localised holes less deeply than our study in r²SCAN, by up to 2 eV in the widest gaps."}, "notes": ["Charges from +1 to −1 were calculated, in a supercell of 80 atoms whose images lie 11.5 Å apart. There, at one mean-value k-point, away from Γ, VASP relaxed nine defect structures with PBEsol, and then, with r²SCAN, the best at each charge that the defect held. A relaxation stops, often at its first step in the second functional, once it is predicted to gain under 4 meV more in the first or 8 meV in the second, and that gain is counted. One that runs out of steps may have up to 50 meV left. The size correction (after Kumagai and Oba) uses a static permittivity of 21 to 25 by axis.", "This Li has no valence electron left to give once the defect's charge is −1, so at +1 the further holes are on the host's atoms. Only the nearest neighbours are listed, so longer bonds may be left out.", "In such a compound of Mo, HSE06's gap may be too wide as well as too narrow, and the levels' depths err with it.", "The remaining notes are on the crystal's structure and ground state.", "The gap in r²SCAN is typically 20 to 30% too narrow, by our tests."], "caution": "Some of these results are doubtful; see the notes after them.", "values": {"host_band_gap_eV": 3.78, "stable_charges": [1, -1], "transition_levels": [{"charges": "+1/-1", "above_valence_band_eV": 1.24, "below_conduction_band_eV": 2.54}]}, "structure": {"cell": {"a": 5.749, "b": 5.871, "c": 9.979, "beta": 124.98}, "sites": [["Sr", "4e", 0.2583, 0.044, 0.7486], ["Ca", "2a", 0, 0, 0], ["Mo", "2d", 0.5, 0, 0.5], ["O", "4e", 0.191, 0.0268, 0.2733], ["O", "4e", 0.2714, 0.687, 0.04], ["O", "4e", 0.3644, 0.2322, 0.0475]], "relaxed_in": "r²SCAN", "starting_structure": "a measured one from the Crystallography Open Database"}, "ground_state": {"method": "r²SCAN", "program": "our DFT code", "energy_above_hull_meV_per_atom": 0, "magnetic_order": "none"}, "notes_on_the_results": {"notes": ["VASP then ran HSE06 on three of the defect's structures and on the perfect cell, with the atoms held. Those are the states that were stable in r²SCAN or might become so, and the hybrid hasn't tested any other charge. The valence-band top is the perfect cell's highest level, moved by r²SCAN's step from its k-point to the true top, and the gap of 3.8 eV is HSE06's by our DFT code.", "As the Fermi level rises through the gap, the defect's charge goes from +1 to −1. (+1/−1) lies 1.24 eV above the valence-band top and 2.54 eV below the conduction-band bottom. It takes more than one electron at once (negative U), and there the charge 0 lies 0.14 eV higher.", "Counting from the valence-band top, the study from r²SCAN's energies, in the same gap, has (+1/0) unsettled at 0.84 eV; (0/−1) at 1.29 eV. That study's energy at a charge of 0 isn't plain r²SCAN's, whose self-interaction tends to spread a carrier. The trapped hole's energy is taken from its orbital, as calculated in the same structure without that carrier.", "At a charge of −1, it has 4 O at 2.05 to 2.22 Å, where Sr had 8 O at 2.50 to 2.90 Å (of which 5 O are now 3.43 to 3.80 Å away), and lies 1.1 Å off the site. At a charge of +1, it has 4 O at 1.96 to 2.94 Å, where Sr had 8 O at 2.50 to 2.90 Å (of which 4 O are now 3.30 to 3.69 Å away), and lies 0.9 Å off the site, and one O atom has moved 1.2 Å towards the defect's site, and two O have formed a bond of 1.50 Å.", "With self-interaction taken out, the study in r²SCAN traps a hole 1.29 eV from the valence-band top, at a charge of 0. Methods can differ by half an eV or more on such a carrier, even on one structure."]}, "run_times": {"this_property": ["Our DFT code, r²SCAN single point (20 atoms, 36 k-points): 19 s on 4 vCPUs (AMD EPYC).", "Our DFT code, HSE06 single point with band energies (20 atoms, 36 k-points, bands at 6 k-points): 3.0 min on 16 vCPUs (AMD EPYC).", "Our DFT code, r²SCAN single point with band energies (20 atoms, 64 k-points, bands at 4 k-points): 29 s on 4 vCPUs (AMD EPYC).", "Our DFT code, r²SCAN DFPT Γ-point phonons, permittivity and Born charges with their ground state (20 atoms, 60 k-points, further k-points of its own for the field's response): 63 s on 16 vCPUs (AMD EPYC).", "pydefect, finite-size charge corrections, 20 runs: 2 to 4 s each on 4 vCPUs, summing to 47 s.", "Its runs, timed or not, include those on the perfect crystal, and the semilocal search for the defect's structures."]}}